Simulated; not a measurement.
{"formula": "SrLa2Rh", "space_group": "P6_3/mmc", "property": "orbital make-up of the electronic states", "method": {"name": "r²SCAN, with Löwdin's projections of the states", "program": "our DFT code", "known_error": "In our tests on 61 crystals, our DFT code and VASP agreed within 0.05 eV on a centre and 1 point on a share nine times in ten, but another choice of orbitals often changes a share by 10 to 60% of itself, and typically moves a centre by 0.1 eV, or by 0.3 for an early metal's d and 0.7 for a metal's p."}, "notes": ["Our DFT code projects the states on free atoms' orbitals, made orthogonal by Löwdin's method, and our own script averages over energy, so counts and shares are approximate.", "A shell's centre is the mean energy of the middle 80% of its filled states, over all its element's atoms, and its marks are the means around their 10% and 90% points. Its count includes its share of the bonds, so a formally empty shell has one too.", "Energies are from the Fermi level, and states are counted down to −12 eV, or −17 for La 5d. A shell may have gaps between its marks, so its centre is a mean and needn't be a level. Weight in a distant band can pull a mark far out, and the centre too.", "Densities of states are of both spins, and are converged to about 5%, except beside narrow peaks and in dips. Those at the Fermi level are averaged over about 0.1 eV, so beside a steep edge they take in its tail.", "The rest of the states lies in shells that aren't named, such as most elements' outer s, or in no orbital, as between the atoms. Most metals' empty p shells aren't projected on, so their neighbours' counts and shares take in part of that weight.", "The empty d shell of Sr is projected on for the shares, and not for the counts.", "The d shells of Sr and La are wide enough to take in part of the neighbours' states, so their weight in the filled states and at the Fermi level can be too high.", "The f shell of La is empty in the free atom, so its count is mixed in from other states, and its weight in the filled states and at the Fermi level depends much on the projection.", "The remaining notes are on the crystal's structure and ground state.", "r²SCAN can give a metal moments that are too large, or that the real one lacks, and can choose the wrong order."], "structure": {"cell": {"a": 4.201, "c": 20.623}, "sites": [["Sr", "2c", "1/3", "2/3", 0.25], ["La", "4f", "1/3", "2/3", 0.5742], ["Rh", "2a", 0, 0, 0]], "relaxed_in": "r²SCAN", "starting_structure": "a calculated one from the Alexandria database"}, "values": {"filled_shells": {"La 5d": {"electrons_per_atom": 2.1, "centre_eV": -1.77, "lower_mark_eV": -3.3, "upper_mark_eV": -0.3}, "La 4f": {"electrons_per_atom": 0.2, "centre_eV": -2.24, "lower_mark_eV": -3.2, "upper_mark_eV": -0.3}, "Rh 4d": {"electrons_per_atom": 8.3, "centre_eV": -2.83, "lower_mark_eV": -3.4, "upper_mark_eV": -2.4}}, "states_at_the_fermi_level_per_eV_per_atom": 0.76, "mean_states_per_eV_per_atom_in_ranges_from_the_fermi_level": {"−1.5 to 0 eV": 0.65, "−0.3 to 0 eV": 0.82, "0 to 0.3 eV": 0.98, "0 to 1.5 eV": 1.68}, "shares_at_the_fermi_level_percent": {"La 5d": 47, "Sr 4d": 25, "La 4f": 4, "Rh 4d": 3, "the rest": 20}, "states_at_the_fermi_level_per_eV_per_atom_of_its_element": {"Sr 4d": 0.78, "La 5d": 0.72, "La 4f": 0.064, "Rh 4d": 0.1}}, "ground_state": {"method": "r²SCAN", "program": "our DFT code", "energy_above_hull_meV_per_atom": 24, "magnetic_order": "ferromagnetic", "kind_of_order_is_decided_in_this_method": false}, "notes_on_the_results": {"notes": ["Within 1.5 eV of the Fermi level the density of states, per eV and atom and averaged over about 0.1 eV, is highest (2.45) at +1.35 eV. Within 1.5 eV of the Fermi level it is lowest (0.50) at the lower end of that range."]}, "run_times": {"this_property": ["Our DFT code, r²SCAN single point with density of states, 4 runs (8 atoms, 1,296-point k-mesh for the density of states, spin-polarised): from 69 s (300 k-points) to 2.0 min (675 k-points) on 16 vCPUs (Intel Xeon), summing to 6.5 min.", "Of these, the runs added for the analysis of the shells (methods run: r²SCAN) used 48 vCPU-minutes.", "Of these, the runs added for the analysis of the Fermi level (methods run: r²SCAN) used 55 vCPU-minutes.", "A calculation may also rest on runs that weren't added for it."]}}